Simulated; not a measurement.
{"formula": "AgMnPdO4", "space_group": "Imma", "property": "effective masses", "method": {"name": "r²SCAN+U without spin–orbit coupling or phonons, as the bare bands' conductivity masses, averaged over each edge's carriers at 300 K", "program": "The DFT code and BoltzTraP2 26.3.1", "known_error": "We have no test on magnets, whose masses depend strongly on the functional and the U."}, "notes": ["A carrier's mass is the harmonic mean over directions.", "The distance to the next band is the least at one k-point, among the states within 0.1 eV of the edge.", "The moments are held in their order, which a real crystal may have lost at 300 K. Another order, even of nearly the same energy, can halve or double a heavy mass.", "These masses can depend strongly on the U, and with the same U two codes differed by a quarter in one of our tests. Real carriers in such a crystal may hop as small polarons, which are left out.", "Coordinates of k are in the reciprocal axes of the conventional cell.", "The remaining notes are on the crystal's structure and ground state.", "In our tests on oxides, the gap in r²SCAN with a U missed measured ones by 0.5 eV on average, and was about as often too wide as too narrow.", "r²SCAN+U can choose the wrong magnetic order, or give one to a crystal that really has none."], "caution": "Some of these results are doubtful; see the notes after them.", "values": {"electron_mass_mₑ": 0.65, "electron_masses_by_direction_mₑ": {"along a": 0.48, "along c": 0.62, "along b": 1.1}, "electron_density_of_states_mass_mₑ": 0.67, "effective_density_of_conduction_states_at_300_K_per_cm3": 1.4e+19, "conduction_bottom_at": "zone-boundary point k = (0, 0, 1)", "distance_to_the_next_conduction_band_of_its_spin_eV": 0.63, "hole_mass_mₑ": 1.9, "hole_masses_by_direction_mₑ": {"along c": 1.6, "along a": 1.9, "along b": 2.3}, "hole_density_of_states_mass_mₑ": 2.8, "effective_density_of_valence_states_at_300_K_per_cm3": 1.2e+20, "valence_top_at": "near k = (0.22, 0, 0.16)", "distance_to_the_next_valence_band_of_its_spin_eV": 0.2}, "structure": {"cell": {"a": 5.892, "b": 6.247, "c": 9.224}, "sites": [["Ag", "4e", 0, 0.25, 0.6482], ["Mn", "4c", 0.25, 0.25, 0.25], ["Pd", "4a", 0, 0, 0], ["O", "8h", 0, 0.0461, 0.219], ["O", "8i", 0.2189, 0.25, 0.0096]], "relaxed_in": "r²SCAN+U (U = 1.7 eV on Mn)", "starting_structure": "a calculated one from the Alexandria database"}, "ground_state": {"method": "r²SCAN+U", "program": "dft", "energy_above_hull_meV_per_atom": 63, "magnetic_order": "antiferromagnetic"}, "notes_on_the_results": {"notes": ["The gap of these bands, 0.41 eV, is well under HSE06's, 1.41, but HSE06 can overstate the gaps of such compounds, so either may be the nearer.", "The real crystal may be a metal, without these band edges."]}, "run_times": {"this_property": ["r²SCAN+U single point with band energies, 5 runs (14 atoms, 240 k-points, spin-polarised): from 21 s (bands at 88 k-points) to 34 s (bands at 320 k-points) on 16 vCPUs (AMD EPYC), summing to 2.4 min.", "BoltzTraP2, band interpolation and Boltzmann transport (14 atoms, 8 bands, 599 irreducible k-points): 15 s on 4 vCPUs (AMD EPYC).", "Together these used 40 vCPU-minutes."]}}